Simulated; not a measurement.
{"formula": "Pt3AuSn6", "space_group": "R-3m", "property": "Mössbauer parameters", "of": {"nucleus": "119Sn"}, "method": {"name": "r²SCAN", "program": "dft", "known_error": "In our tests its isomer shifts missed 27 measured ones by 0.12 mm/s on average, and its splittings were typically a quarter off, and too large for tin(II)."}, "notes": ["The parameters are for atoms at rest. Velocities are for the γ ray of 23.87 keV. The splitting has the sign of eQVzz, for the excited level's tabulated quadrupole moment Q of −132 mb (Stone, IAEA, INDC(NDS)-0833, 2021). A site's number counts its element's sites in the structure's order.", "The isomer shift is against CaSnO₃ or SnO₂, from the density at the nucleus by a straight line that is fitted to the measured shifts of 27 sites. How well it ranks similar crystals hasn't been tested.", "Spin–orbit coupling is left out, which can move the gradients at and beside Pt, Au and Sn. In our tests it moved some heavy elements' by next to nothing, and Bi's in Bi₂Se₃ by over half."], "values": {"sites": {"Sn1": {"isomer_shift_mm_per_s": 1.96, "quadrupole_splitting_mm_per_s": -0.46, "Vzz_1e21_V_per_m2": 5.58, "asymmetry": 0, "Vzz_axis": "along c (towards a neighbouring Pt)"}, "Sn2": {"isomer_shift_mm_per_s": 2.23, "quadrupole_splitting_mm_per_s": -0.6, "Vzz_1e21_V_per_m2": 7.27, "asymmetry": 0, "Vzz_axis": "along c"}, "Sn3": {"isomer_shift_mm_per_s": 1.91, "quadrupole_splitting_mm_per_s": -0.11, "Vzz_1e21_V_per_m2": 1.32, "asymmetry": 0, "Vzz_axis": "along c (towards a neighbouring Pt)"}}, "mean_isomer_shift_mm_per_s": 2.03}, "structure": {"cell": {"a": 4.444, "c": 39.057}, "sites": [["Pt", "3a", 0, 0, 0], ["Pt", "6c", 0, 0, 0.4293], ["Au", "3b", 0, 0, 0.5], ["Sn", "6c", 0, 0, 0.0733], ["Sn", "6c", 0, 0, 0.2046], ["Sn", "6c", 0, 0, 0.3591]], "relaxed_in": "r²SCAN", "starting_structure": "a guess, made by putting other elements into another crystal's structure, and relaxing or resizing it with learned potentials"}, "ground_state": {"method": "r²SCAN", "program": "dft", "energy_above_hull_meV_per_atom": 2, "magnetic_order": "none"}, "notes_on_the_results": {"notes": ["By Löwdin's projections, Sn1's valence shell holds 1.46 s and 2.53 p electrons, of which the p orbital along the axis of Vzz holds 0.83 electrons, and the two across it 0.85 each on average; Sn2's valence shell holds 1.63 s and 2.59 p electrons, of which the p orbital along the axis of Vzz holds 0.80 electrons, and the two across it 0.89 each on average; Sn3's valence shell holds 1.44 s and 2.55 p electrons, of which the p orbital along the axis of Vzz holds 0.83 electrons, and the two across it 0.86 each on average. These counts move charge from anions to cations, so they compare only between sites with like neighbours, and to about 0.03 electron. In our tests an imbalance of under 0.2 electron followed the gradient poorly. In a few test crystals an s electron was worth about +3.6 mm/s of shift, and a p electron −0.4."]}, "run_times": {"this_property": ["r²SCAN single point with electric field gradients, 2 runs (10 atoms): 11 s (784 k-points) and 17 s (2,000 k-points) on 16 vCPUs (AMD EPYC).", "r²SCAN single point (10 atoms, 432 k-points): 25 s on 4 vCPUs (AMD EPYC).", "Together these used 9.1 vCPU-minutes."]}}